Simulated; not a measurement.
{"formula": "C8H12MgN2O8", "space_group": "P2_1/c", "property": "surface energy and band edges", "of": {"face": "(0 1 0)", "termination": "O (out of CO), with O at 0.20 Å, half a plane of H at 0.52 Å, C (out of CO) at 1.10 Å, 2 C at 1.44 Å, 2 H at 1.83 Å, CH3ON at 2.09 Å, MgO2 at 2.88 Å, CH3ON at 3.66 Å, 2 H at 3.92 Å, 2 C at 4.32 Å, CO at 4.67 Å, O at 4.89 Å, 2 H at 5.22 Å, O at 5.56 Å, CO at 5.77 Å and 2 C at 6.13 Å beneath it as cut"}, "method": {"name": "r²SCAN+rVV10 on a slab, with HSE06 for the band edges that are marked so", "program": "dft", "known_error": "In our tests on ten faces, ionisation energies were on average 0.4 eV off in HSE06 and 0.8 in r²SCAN, and up to 1.1 and 1.7 too low (MgO), and seven faces' affinities 0.3 and 0.4 eV off on average, and up to 0.9 and 1.2; the surface energy is untested."}, "notes": ["The band edges are the crystal's own, and leave out the face's states in the gap.", "The cut isn't flat, but goes round some atoms.", "The cut breaks 3.8 Mg–O (2.05 Å) bonds per nm², besides 7.5 H···O (1.74 to 1.80 Å) hydrogen bonds, for the two new faces together.", "The slab is bare and stoichiometric. A learned potential (PET-OMat) chose its cut and starting positions, from which r²SCAN+rVV10 relaxed it, with its middle held. A reconstruction may have been missed.", "The remaining notes are on the crystal's structure and ground state.", "The gap in r²SCAN+rVV10 is typically 20 to 30% too narrow, by our tests."], "caution": "Some of these results are doubtful; see the notes after them.", "values": {"surface_energy_J_per_m2": 0.58, "ionisation_energy_eV": 8.22, "electron_affinity_eV": 3.68, "ionisation_energy_hse06_eV": 8.97, "electron_affinity_hse06_eV": 3.26, "gap_at_face_eV": 3.7, "filled_surface_states_above_valence_top_eV": 0.84, "tensile_surface_stress_averaged_over_directions_N_per_m": -0.9, "outer_atoms_move_out_from_slab_middle_A": {"O": -1.21}}, "structure": {"cell": {"a": 7.603, "b": 9.385, "c": 7.37, "beta": 108.71}, "sites": [["N", "4e", 0.3596, 0.079, 0.5377], ["H", "4e", 0.1446, 0.0865, 0.6534], ["H", "4e", 0.2223, 0.609, 0.9199], ["H", "4e", 0.2561, 0.2508, 0.6514], ["H", "4e", 0.3466, 0.5874, 0.549], ["H", "4e", 0.3374, 0.6137, 0.1705], ["H", "4e", 0.3569, 0.079, 0.039], ["Mg", "2a", 0, 0, 0], ["C", "4e", 0.0521, 0.1892, 0.3808], ["C", "4e", 0.2052, 0.155, 0.5691], ["C", "4e", 0.348, 0.5754, 0.0339], ["C", "4e", 0.4937, 0.1521, 0.5007], ["O", "4e", 0.0301, 0.6936, 0.6343], ["O", "4e", 0.0161, 0.094, 0.2553], ["O", "4e", 0.2896, 0.4995, 0.5748], ["O", "4e", 0.4948, 0.2146, 0.9954]], "relaxed_in": "r²SCAN+rVV10", "starting_structure": "a measured one from the Crystallography Open Database", "slab": {"atoms": 186, "thickness_A": 28.2, "surface_cell": {"a": 7.37, "b": 7.6, "gamma": 71.3}}}, "ground_state": {"method": "r²SCAN+rVV10", "program": "dft", "energy_above_hull_meV_per_atom": 128, "magnetic_order": "none"}, "notes_on_the_results": {"notes": ["Relaxing moves O atoms by up to 1.5 Å, so the values are of a face that has rearranged, and may no longer end as it was cut."]}, "run_times": {"this_property": ["The learned potential PET-OMat, first guess at the structure, which DFT may not use (62 atoms): 19 s on 4 vCPUs (AMD EPYC).", "The learned potential PET-OMat, screening and relaxations of candidate slabs, 4 runs: from 3.9 min (at most 128 atoms, 1 face) to 12 min (at most 200 atoms, 7 faces) on 16 vCPUs (Intel Xeon), summing to 31 min.", "r²SCAN+rVV10 relaxation in a fixed cell, 5 runs (cell with vacuum): from 76 s (124 atoms, 9 k-points, 8 steps) to 2.5 min (186 atoms, 6 k-points, 10 steps) on 16 vCPUs (Intel Xeon), summing to 8.6 min.", "r²SCAN+rVV10 single point, 10 runs: from 8 s (62 atoms, 3×3×3 k-mesh) to 68 s (186 atoms, 9 k-points, cell with vacuum) on 16 vCPUs (Intel Xeon), summing to 5.1 min.", "r²SCAN+rVV10 single point with band energies, 4 runs: from 7 s (62 atoms, 12 k-points, bands at 1 k-point) to 2.3 min (186 atoms, 9 k-points, bands at 14 k-points, cell with vacuum) on 16 vCPUs (Intel Xeon), summing to 4.8 min.", "HSE06 single point, 3 runs: from 29 s (62 atoms, 12 k-points) to 2.6 min (124 atoms, 4 k-points, cell with vacuum) on 16 vCPUs (Intel Xeon), summing to 4.7 min.", "Together these used 14 vCPU-hours.", "These runs were for 3 cuts of its faces together."]}}